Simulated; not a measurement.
{"formula": "Ba3CaSn2O6", "space_group": "P-3m1", "property": "effective masses", "method": {"name": "r²SCAN without spin–orbit coupling or phonons, as the bare bands' conductivity masses, averaged over each edge's carriers at 300 K", "program": "The DFT code and BoltzTraP2 26.3.1", "known_error": "In our tests against HSE06 with spin–orbit coupling, r²SCAN's mean masses were 8% off for the electrons of 12 semiconductors and 13% off for the holes of nine, which were mostly too light."}, "notes": ["A carrier's mass is the harmonic mean over directions.", "The distance to the next band is the least at one k-point, among the states within 0.1 eV of the edge.", "The remaining notes are on the crystal's structure and ground state.", "The gap in r²SCAN is typically 20 to 30% too narrow, by our tests."], "structure": {"cell": {"a": 6.116, "c": 7.067}, "sites": [["Ba", "1a", 0, 0, 0], ["Ba", "2d", "1/3", "2/3", 0.3766], ["Ca", "1b", 0, 0, 0.5], ["Sn", "2d", "1/3", "2/3", 0.8531], ["O", "6i", 0.1731, 0.8269, 0.6963]], "relaxed_in": "r²SCAN", "starting_structure": "a calculated one from the Alexandria database"}, "values": {"electron_mass_mₑ": 0.63, "electron_masses_by_direction_mₑ": {"in the ab plane": 0.5, "along c": 1.3}, "electron_density_of_states_mass_mₑ": 1.0, "effective_density_of_conduction_states_at_300_K_per_cm3": 2.7e+19, "conduction_bottom_at": "K", "distance_to_the_next_conduction_band_eV": 1.96, "hole_mass_mₑ": 0.91, "hole_masses_by_direction_mₑ": {"in the ab plane": 0.71, "along c": 2.0}, "hole_density_of_states_mass_mₑ": 0.93, "effective_density_of_valence_states_at_300_K_per_cm3": 2.2e+19, "valence_top_at": "Γ", "distance_to_the_next_valence_band_eV": 1.0}, "ground_state": {"method": "r²SCAN", "program": "dft", "energy_above_hull_meV_per_atom": 0, "magnetic_order": "none"}, "run_times": {"this_property": ["r²SCAN single point with band energies (12 atoms, 4×4×4 k-mesh, bands at 38 k-points): 12 s on 4 vCPUs (AMD EPYC).", "r²SCAN single point with band energies, 4 runs (12 atoms, 4×4×4 k-mesh): from 10 s to 13 s (both of those: bands at 320 k-points) on 16 vCPUs (AMD EPYC), summing to 45 s.", "BoltzTraP2, band interpolation and Boltzmann transport (12 atoms, 3 bands, 470 irreducible k-points): 6 s on 4 vCPUs (AMD EPYC).", "Together these used 13 vCPU-minutes."]}}